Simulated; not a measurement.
{"defect": "La in place of Hf", "place": "2.6 Å from the electrode's outer plane at interface 1", "stack": "amorphous HfO₂ between Ru(0001) electrodes", "series": ["La in place of the oxide's cation, in a stack of amorphous HfO₂ between Ru(0001) electrodes, by its depth", "Impurities in place of the oxide's cation at interface 1, in a stack of amorphous HfO₂ between Ru(0001) electrodes, by the element", "La in place of the oxide's cation at the interface, for amorphous HfO₂ between electrodes, by the electrode"], "model": "The clean cell has 204 atoms and an area of 95 Å², with sides of 9.8 and 9.8 Å. It repeats the electrode and the oxide with no vacuum, so it's a shorted capacitor with two interfaces, whose outer planes of metal are 19.0 Å apart. The electrode is 5 atomic planes of hcp Ru(0001). It has r²SCAN's lattice. The oxide has its exact formula, with no further oxygen for the electrode. So thin a glass lies partly in layers along the electrodes. The learned potential PET-MAD melted the oxide and cooled it over 19 ps to its bulk's density, with springs that kept the electrode whole and the layers from mixing. r²SCAN took the lowest of 2 such stacks, tried 14 local disturbances on it (none of the last round lowered it by over 0.06 eV), and relaxed its atoms and period. It is one model, and a real interface has many structures. A barrier comes from a straight line through the oxide's inner potentials, extended towards the metal, though in a glass they can bend. ", "method": "Plane-wave PAW DFT, with waves that fade out about a cutoff of 510 eV and end at 561, a shifted 2×2×1 k-mesh and 0.2 eV of Gaussian smearing, extrapolated to none. The meta-GGA r²SCAN relaxed all the atoms. The screened hybrid HSE06, the meta-GGA LAK and the GGA PBEsol are single points on its structures. Each functional's last run had a search for lower electronic states, and a free spin unless a note says otherwise. A hybrid gives the oxide the widest gap of these, and is the least suited to the metal. The learned potential PET-MAD relaxed 11 starts at this site. r²SCAN relaxed 3 of the resulting forms. Before r²SCAN's lowest form was chosen, another learned potential relaxed 64 distortions of the best so far, and r²SCAN relaxed 3 of the new forms that it gave. The lattice is the clean stack's. Every formation energy includes r²SCAN's step to a 4×4×1 mesh, which is −0.03 eV. The oxide's band edges are its bulk's in the same functional, lined up by the potential at its inner atoms. A glass's lie in the tails of its bands. The cell is neutral, so any charge on the defect comes from the electrodes, whose Fermi level sets it. Every value is for this cell's 10.5 × 10¹³ defects per cm², with no correction to a lone defect. Inside the oxide that density favours smaller charges, lowers a positive defect's levels and raises a negative one's. No value has vibrations or temperature.", "known_errors": "Against 10 measured barriers for electrons, in stacks with stoichiometric interfaces, HSE06 was 1.34 eV off on average (42% of their size), mostly too low. That failed our check, as it did no better between like cases than predicting no change. Against 8 measured barriers for electrons, in stacks with oxidised interfaces, HSE06 was 0.80 eV off on average (25% of their size), mostly too low. That failed our check, as it did no better between like cases than predicting no change. A defect's shift of the barrier had the measured sign in 9 of 9 cases in HSE06, as a median over sites, though 7 of those medians were under 0.1 eV. No formation energy or size of a shift was checked. Where this model's barriers differ from a real gate's, a defect inside the oxide can take another charge there, and its energy differs by about its charge times that. In r²SCAN, doubling the cell's area (at one k-point) lowered the formation energies of charged defects inside the oxide by 0.07 to 0.21 eV in HfO₂ (four cases, averaging 3.5% of their mean size) and by 0.4 to 0.5 eV in SiO₂ (three, 23%). It moved two in amorphous Al₂O₃ by −0.1 and +0.7 eV, the second of which had rebuilt the small cell's glass, and two at an interface by up to 0.06 eV. A harder search, from other random starts, agreed within 0.02 eV in 22 of 23 sampled cases, and lowered one O vacancy in a glass by 1.4 eV (23%). Both used only PET-MAD. Further starts from another learned potential lowered 5 of 50 cases by over 0.1 eV, by a median of 0.4 eV (19%) and up to 4.8, and the method says whether this case had those. No search annealed, so a lower form can still be missed, above all in a glass.", "notes": ["In r²SCAN the bonding also changed over 5 Å from the defect (O113–Hf160 and Hf138–O143), which is particular to this model, and the bands' shifts include that dipole. Atoms there moved by up to 1.2 Å, so in another cell the energy could differ by half an eV or more.", "With a free spin HSE06 makes a false magnet of this electrode (0.26 μB on its average atom), so its values here have no spin.", "In LAK the spins of far atoms differ from the clean stack's, which adds noise to that energy."], "conventions": "A formation energy exchanges atoms with double hcp La and hcp Hf. A solid element has its r²SCAN structure and no spin, and a hybrid's energy for a metal is a doubtful zero. Edges and peaks count from the Fermi level, and the near atoms' places from the defect, with z rising through the oxide from interface 1 to 2. The barrier runs from the Fermi level to the oxide's conduction edge. The bands' shift fades towards a far electrode because the two are shorted. The barrier's shift follows that of the bands back to the nearer interface, and a positive one raises the electrode's effective work function. A peak is one in the density of Kohn–Sham states on the oxide's atoms near the defect, between −5 and +2.8 eV, and isn't a charge transition level. An orbital of both spins that lay wholly on those atoms would count as two states.", "the_site_in_the_clean_stack_in_r²SCAN": [{"atom": "Hf108", "bonds_angstrom": ["O 2.03", "O 2.09", "O 2.13", "O 2.14", "O 2.15", "Ru 3.05", "Ru 3.22", "Ru 3.57"], "bader_charge": 2.55}], "electron_barrier_of_the_clean_interface_eV": {"HSE06": 2.34, "LAK": 1.93, "r²SCAN": 1.87, "PBEsol": 1.6}, "agreement_of_the_functionals": {"formation_energy": "the same sign in all, with a spread of 0.31 eV, or 98% of its mean size", "shift_of_the_barrier": "the same sign in all, with a spread of 0.07 eV, or 19% of its mean size"}, "relaxed_structure": {"r²SCAN": {"bonds_angstrom": {"La205": {"O155": 2.22, "O152": 2.42, "O168": 2.44, "O132": 2.46, "O141": 2.49, "Ru61": 3.02, "Ru62": 3.11, "Ru65": 3.4}}, "new_bonds_between_host_atoms_angstrom": {"Ru64–O114": 2.31, "O113–Hf160": 2.22, "Hf138–O143": 2.42}, "broken_bonds_angstrom": {"Hf98–O143": 3.49, "O113–Hf146": 3.71}, "largest_move_of_a_host_atom_angstrom": {"within 5 Å": 0.47, "beyond": 1.16}, "near_atoms_angstrom": {"La205": [0.0, 0.0, 0.0], "O155": [-0.27, 2.09, 0.7], "O152": [0.19, -0.07, 2.41], "O168": [-2.05, -1.04, 0.81], "O132": [2.33, 0.04, -0.78], "O141": [1.31, -1.98, 0.74], "Ru61": [0.57, 1.15, -2.73], "Ru62": [-0.24, -1.59, -2.66], "O114": [-2.56, 1.93, -0.97], "Ru65": [-2.09, 0.42, -2.65], "Hf93": [0.03, 2.17, 2.81], "Hf150": [-1.97, -0.77, 2.86], "Ru73": [2.36, -0.82, -2.68], "Hf98": [3.43, -1.26, 0.29], "Hf146": [1.36, -1.93, 2.83], "O158": [-2.03, 1.23, 2.91], "O104": [3.03, -0.68, 2.21]}}}, "other_minima_without_the_electronic_search": {"r²SCAN": [{"eV_higher": 0.1, "bonded_to": "six O and one Ru"}, {"eV_higher": 0.4, "bonded_to": "five O and three Ru"}, {"eV_higher": 0.7, "bonded_to": "five O and two Ru"}]}, "electrons": {"HSE06": {"oxide_edges_nearest_the_defect_in_the_clean_stack_eV": {"valence": -3.2, "conduction": 2.35}, "those_edges_as_the_layer_of_defects_shifts_them_eV": {"valence": -3.03, "conduction": 2.53}, "peaks_that_it_adds_in_that_gap": "none found", "bader_charges": {"La205": 2.06, "O155": -1.35, "O152": -1.4, "O168": -1.4, "O132": -1.24, "O141": -1.39, "Ru61": -0.09}, "their_changes_from_the_clean_stack": {"O155": 0.02, "O152": -0.02, "O168": 0.01, "O132": 0.04, "O141": 0.0, "Ru61": -0.04}, "shift_of_the_oxide's_bands_eV_by_distance_from_that_interface": {"4 Å": 0.17, "7 Å": 0.28, "10 Å": 0.3, "13 Å": 0.23, "15 Å": 0.14}}, "LAK": {"oxide_edges_nearest_the_defect_in_the_clean_stack_eV": {"valence": -2.64, "conduction": 1.94}, "those_edges_as_the_layer_of_defects_shifts_them_eV": {"valence": -2.47, "conduction": 2.11}, "peaks_that_it_adds_in_that_gap": "none found", "bader_charges": {"La205": 2.04, "O155": -1.35, "O152": -1.4, "O168": -1.4, "O132": -1.25, "O141": -1.39, "Ru61": -0.09}, "their_changes_from_the_clean_stack": {"O155": 0.02, "O152": -0.02, "O168": 0.01, "O132": 0.04, "O141": 0.0, "Ru61": -0.03}, "spin_on_the_near_atoms_muB": 0.49, "shift_of_the_oxide's_bands_eV_by_distance_from_that_interface": {"4 Å": 0.17, "7 Å": 0.25, "10 Å": 0.27, "13 Å": 0.21, "15 Å": 0.13}}, "r²SCAN": {"oxide_edges_nearest_the_defect_in_the_clean_stack_eV": {"valence": -2.57, "conduction": 1.88}, "those_edges_as_the_layer_of_defects_shifts_them_eV": {"valence": -2.4, "conduction": 2.05}, "peaks_that_it_adds_in_that_gap": "none found", "bader_electrons_gained_by_the_electrode": -0.36, "bader_charges": {"La205": 2.01, "O155": -1.32, "O152": -1.37, "O168": -1.37, "O132": -1.22, "O141": -1.37, "Ru61": -0.09}, "their_changes_from_the_clean_stack": {"O155": 0.02, "O152": -0.02, "O168": 0.01, "O132": 0.04, "O141": 0.0, "Ru61": -0.03}, "spin_on_the_near_atoms_muB": 0.0, "shift_of_the_oxide's_bands_eV_by_distance_from_that_interface": {"4 Å": 0.17, "7 Å": 0.24, "10 Å": 0.27, "13 Å": 0.21, "15 Å": 0.13}}, "PBEsol": {"oxide_edges_nearest_the_defect_in_the_clean_stack_eV": {"valence": -2.28, "conduction": 1.61}, "those_edges_as_the_layer_of_defects_shifts_them_eV": {"valence": -2.12, "conduction": 1.77}, "peaks_that_it_adds_in_that_gap": "none found", "bader_electrons_gained_by_the_electrode": -0.32, "bader_charges": {"La205": 1.92, "O155": -1.27, "O152": -1.31, "O168": -1.31, "O132": -1.15, "O141": -1.31, "Ru61": -0.09}, "their_changes_from_the_clean_stack": {"O155": 0.02, "O152": -0.02, "O168": 0.01, "O132": 0.04, "O141": 0.0, "Ru61": -0.03}, "spin_on_the_near_atoms_muB": 0.0, "shift_of_the_oxide's_bands_eV_by_distance_from_that_interface": {"4 Å": 0.17, "7 Å": 0.23, "10 Å": 0.24, "13 Å": 0.19, "15 Å": 0.12}}}, "run_times": ["search of the defect's forms with the learned potential PET-MAD (204 atoms): 351 s on 16 vCPUs (AMD EPYC).", "relaxation with r²SCAN, 8 runs (204 atoms): 102 to 439 s each on 16 vCPUs (AMD EPYC, Intel Xeon).", "single point with r²SCAN, 4 runs (204 atoms): 321 to 2,227 s each on 16 vCPUs (AMD EPYC, Intel Xeon).", "relaxations with a learned potential, and not DFT (204 atoms): 5 s on one shared H100.", "single point with HSE06, 3 runs (204 atoms): 66 to 1,235 s each on one H200.", "single point with LAK, 2 runs (204 atoms): 6,754 to 6,884 s each on 16 vCPUs (AMD EPYC, Intel Xeon).", "single point with PBEsol, 2 runs (204 atoms): 479 to 1,847 s each on 16 vCPUs (AMD EPYC, Intel Xeon)."]}